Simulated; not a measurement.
{"formula": "AgZr2(PO4)3", "space_group": "R-3c", "property": "point defect", "of": {"defect": "Zr vacancy"}, "method": {"name": "r²SCAN supercell at one k-point, searched from several starting structures in PBEsol, corrected for its size, and set against HSE06's band edges", "program": "VASP 6.6.1, with our DFT code for the band edges and the permittivity, and pydefect 0.10.1 for the correction"}, "notes": ["The remaining notes are on the crystal's structure and ground state.", "r²SCAN puts Cu's and Ag's filled d levels too high, so such a compound's gap is typically 0.8 to 1.5 eV too narrow, and can close."], "caution": "Some of these results are doubtful; see the notes after them.", "structure": {"cell": {"a": 8.877, "c": 22.802}, "sites": [["Ag", "6b", 0, 0, 0], ["Zr", "12c", 0, 0, 0.1449], ["P", "18e", 0.2896, 0, 0.25], ["O", "36f", 0.0156, 0.1992, 0.1951], ["O", "36f", 0.0248, 0.1957, 0.9127]], "relaxed_in": "r²SCAN", "starting_structure": "a calculated one from the Materials Cloud three-dimensional crystals database, as copied in the data set Massive Atomic Diversity"}, "values": {"stable_charges": null, "transition_levels": null, "formation_energy_with_fermi_level_at_valence_band_top_eV": null, "formation_energy_with_fermi_level_in_mid_gap_eV": null}, "ground_state": {"method": "r²SCAN", "program": "our DFT code", "energy_above_hull_meV_per_atom": 0, "magnetic_order": "none"}, "notes_on_the_results": {"notes": ["Charges from +4 to −4 were calculated, in a supercell of 108 atoms whose images lie 9.2 Å apart. There, at one mean-value k-point, away from Γ, VASP relaxed 54 defect structures with PBEsol, and then, with r²SCAN, the best at each charge that the defect held. A relaxation stops, often at its first step in the second functional, once it is predicted to gain under 4 meV more in the first or 8 meV in the second, and that gain is counted. One that runs out of steps may have up to 50 meV left. The size correction (after Kumagai and Oba) uses a static permittivity taken as 10.0 to 14.7 by axis. In our DFT code's perturbation theory with r²SCAN a polar vibration is too near zero in frequency to fix the permittivity, and that vibration is taken as real and very soft.", "The band edges are HSE06's, by our DFT code, 5.8 eV apart. Aligned by the mean electrostatic potential, HSE06's valence-band top lies 0.95 eV below r²SCAN's, and its conduction-band bottom 0.50 eV above r²SCAN's, whose gap is 4.37 eV with the supercell's settings. Unless it is said below, a deep level stays put while those edges move, so its depth changes by that edge's shift.", "The defect's levels aren't settled, since at a charge of 0 a run didn't finish or didn't settle.", "The study goes on without counting those runs of the defect, so none of the numbers below is settled. As the Fermi level rises through the gap, the defect's charge goes from 0 to −1, then −2, then −3, then −4. (0/−1) lies 1.11 eV above the valence-band top and 4.70 eV below the conduction-band bottom. (−1/−2) lies 1.47 eV above the valence-band top and 4.35 eV below the conduction-band bottom. (−2/−3) lies 2.30 eV above the valence-band top and 3.52 eV below the conduction-band bottom. (−3/−4) lies 3.41 eV above the valence-band top and 2.40 eV below the conduction-band bottom.", "At a charge of −4, one Ag atom nearby moves 3.1 Å towards the site, and then has 3 O at 2.11 to 2.41 Å, while 2 other Ag atoms move 2.8 to 3.1 Å towards the site. At a charge of −3, with one unpaired electron and 58% of the atoms' spin on one Ag, one Ag atom nearby moves 5.3 Å, into the empty site, and then has 6 O at 2.08 to 2.47 Å. At a charge of −2, with two unpaired electrons and 40% of the atoms' spin on one Ag, one Ag atom nearby moves 5.2 Å, into the empty site, and then has 6 O at 2.10 to 2.25 Å. At a charge of −1, with one unpaired electron and 37% of the atoms' spin on one Ag and one O, one Ag atom nearby moves 5.2 Å, into the empty site, and then has 6 O at 2.04 to 2.27 Å. At a charge of 0, one Ag atom nearby moves 5.2 Å, into the empty site, and then has 6 O at 2.05 to 2.25 Å.", "Formation energy, not settled: 1.04 eV with the Fermi level in mid-gap (4.88 eV at the valence-band top and −10.09 eV at the conduction-band bottom), under the conditions of growth that favour the defect most, with a chemical potential, counted from the element at 0 K, of −9.93 eV for Zr, in equilibrium with elemental Ag, O₂ gas at 1000 K and 1 bar and solid ZrP₂O₇ (structure by analogy). Under the conditions that favour it least, it costs 1.72 eV more. Where the energy is below zero, the defect would form until it had moved the Fermi level.", "At a charge of −4 the defect can capture a hole from the valence-band top, which frees 3.41 eV. Its luminescence isn't settled, since its levels aren't, so these numbers are only for information. The atoms then rearrange, by 47.9 amu^½ Å in mass-weighted distance, and give 1.55 eV to phonons, so the emission peaks at 1.86 eV. Of that relaxation, 0.32 eV is the correction for the cell's size, mostly for the ions' polarisation beyond it. The motion and its forces are only those within the cell. An atom moves by 1.5 Å or more, so that distance is too long if a like site lies nearer. By the forces that set off that motion, the phonons' mean energy is 39 meV, and so the Huang–Rhys factor is 39. That makes the band 0.58 eV wide at half its height in the cold, and 0.73 eV at 300 K. The two states' parabolas cross 0.56 eV up, which is the classical barrier to capture without light. Any error in HSE06's gap passes into these energies.", "At a charge of +4, +2, +1, 0 and −2 at least one starting structure didn't settle, or rearranged the whole cell, and is left out. At a charge of −2 or above, the vacancy's holes can bond the anions around it in many ways. So further starting structures brought those anions together, or moved one towards the empty site. The most promising new structures, if any, were also relaxed in r²SCAN, and count where it finds them clearly lower. A still lower one isn't ruled out. The spin isn't settled, since with three unpaired electrons the charge of −1 lies only about 0.07 eV higher than with one.", "Each charge's spin was chosen at a k-point that splits degenerate levels, and in PBEsol unless another came close there, so a higher one may be the true one. At a charge of −3, −2, −1 and 0 it has in effect become Ag on Zr's site beside a vacancy of Ag. No barrier to that change was calculated, so a plain vacancy may persist, with other levels. Only the nearest neighbours are listed, so longer bonds may be left out."], "on_the_method": {"known_error": "This sort of defect wasn't checked systematically, but donors' levels deeper than 0.1 eV were 0.4 eV from measured ones on average, and anion vacancies' 0.6 eV; formation energies were 0.5 eV off for Schottky and Frenkel pairs, nearly all in halides, and a like calculation of neutral oxygen vacancies was 0.8 eV off."}}, "run_times": {"this_property": ["Our DFT code, r²SCAN single point (36 atoms, 25 k-points): 16 s on 4 vCPUs (Intel Xeon).", "Our DFT code, HSE06 single point (36 atoms, 16 k-points): 55 s on 16 vCPUs (AMD EPYC).", "Our DFT code, r²SCAN single point with band energies (36 atoms, 50 k-points, bands at 4 k-points): 8 s on 16 vCPUs (AMD EPYC).", "Our DFT code, r²SCAN DFPT Γ-point phonons, permittivity and Born charges with their ground state (36 atoms, 25 k-points, further k-points of its own for the field's response): 99 s on 16 vCPUs (AMD EPYC).", "pydefect, finite-size charge corrections, 49 runs: 2 to 4 s each on 4 vCPUs (AMD EPYC), summing to 2.2 min.", "Its runs, timed or not, include those on the perfect crystal, and any on an element, but not those behind its hull of competing phases."]}}